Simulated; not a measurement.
{"subject": "A step of wet etching: the Si–C bond of Si(OH)₃–CH₂CH₂SiH₃, attacked in water by H₃O⁺ (hydrolysis), with 3 further water molecules", "context": "The cluster is a free molecule that stands for one site of SiC or SiCO, with no lattice to hold it. The etchant is met in acid baths. Clusters and etchants are crossed systematically, so this needn't be a workable etch, and one step's rate isn't a film's etch rate.", "cluster_smiles": "O[Si:1](O)(O)[CH2:2]C[SiH3]", "etchant_smiles": "[OH3+:3]", "numbered_atoms": "1 is the centre, 2 leaves it, and 3 or an atom like it attacks. Protons on N, O, S and halogens are free to move, so the names are of the starting forms.", "total_charge": 1, "method": {"search": "A learned potential (OrbMol-v2), with a correction for the solvent that we fitted to DFT, searched at random for the complexes, intermediates and saddles, with protons passing directly or by way of the other molecules. It kept only paths on which the named etchant breaks the named bond, though a water may bind the centre too, and which leave the cluster's other bonds whole. So an attack by another of the molecules, on another bond or on a capping group may be faster. Most of that search ran on a quicker network that we taught to copy the potential, which then refined the lowest. All structures are closed shells, so no path by way of radicals, or of the solid's own electrons and holes, was searched.", "structures_and_vibrations": "B3LYP-D4 in PySCF, in a C-PCM continuum of water with SMD's radii (but at least 2 Å for metals), then converged the lowest candidates, followed each saddle downhill to both its ends by relaxations in short steps, and gave the vibrations, by differences of its forces. Its basis is def2-SVP on H to F, and def2-TZVP on heavier atoms without the main groups' f functions, with diffuse functions on N, chalcogens and halogens. Every structure, vibration and energy here is from DFT or beyond. ", "energies": "Final energies are single points by PySCF, in the def2-TZVPD basis with density fitting, in SMD's continuum of water at 25 °C, with SMD18's radii for Br and I and at least 2 Å for each metal. Elements past Kr have def2's scalar-relativistic core potentials, and there is no other relativity, no spin–orbit coupling and no counterpoise correction. The second continuum is C-PCM, with 1.2 times the van der Waals radii (1.32 Å for H, and at least 2.4 Å for metals) and no surface tensions. The values in a vacuum are on the same structures. There most ions with two or more negative charges don't bind their last electrons, which only the basis holds in. CCSD(T) is a composite estimate of its basis limit in a vacuum, with ωB97M-V's solvation energy added: Hartree–Fock in quadruple zeta, MP2's correlation extrapolated from triple and quadruple zeta (both by PySCF), and Psi4's DLPNO-CCSD(T) less its local MP2 in triple zeta, with its normal cut-offs, but for a tight one on pairs and looser ones on triples. The bases are jun-cc-pV(n+d)Z for H, B to F and Al to Cl, cc-pwCVnZ for the d block, and aug-cc-pwCVnZ less its highest diffuse shell for the heavier p block, with core potentials from Cu on. The d block's outer cores and the heavier p block's d shells are correlated, and other cores are frozen. On 14 small reactions of ours, the local approximation was 0.014 eV (0.6% of their mean size) from canonical CCSD(T) on average, and at most 0.04 eV (3%), and bound every complex a little too weakly.", "charges_and_bond_orders": "Charges, Wiberg's bond orders (both in intrinsic atomic orbitals) and frontier levels are ωB97M-V's in SMD. Atoms are numbered by their lines in that point's own structure, and angles are in degrees.", "free_energies": "A free energy adds to each method's energy the zero-point and thermal terms of a rigid rotor and harmonic oscillator, with Grimme's free-rotor entropy for soft modes, at 1 mol/L. Each state is the lowest arrangement that was found for it, with no symmetry number or entropy of conformers, so values are for one bond. Changes of conformer and of hydrogen bonds, the moves of protons away from an intermediate's centre or within the reactants' and products' complexes, and a metal's uptake of water are all taken to be fast.", "barriers_and_rates": "The barrier is the largest rise in free energy along the path, from the separate reactants, their complex, or any intermediate that is reached before that rise's top. B3LYP-D4, with estimated thermal terms, judges which minima off the path are so reached. But where such a minimum seemed deep enough to raise the barrier, and its way in lay within about 30 kJ/mol of that top, ωB97M-V at 25 °C settles it for all methods. Every method's barrier is along the path that is lowest by ωB97M-V, which needn't be its own lowest. Rates are Eyring's, with no tunnelling or recrossing. The continuum is that of pure water at 25 °C at every temperature, which is a rough stand-in for a hot or concentrated bath, and its own entropy is counted in the energy. Bringing molecules together costs a gas's entropy here, so a barrier from the separate reactants probably grows too fast with temperature, by roughly 15 kJ/mol in 100 K, and these rates give no reliable activation energy."}, "known_errors": "These calculations missed their check against measurements, in every method. On 31 measured rates of molecules in water, ωB97M-V's barriers are 13 kJ/mol (17%) off on average, which is over a hundredfold in rate. It orders 49 of 53 clearly different pairs of molecules' rates rightly, but its differences are about as far off as the measured ones are large. Against 19 etch rates of Si, Ge and their compounds, each taken as one site's barrier, it's 27 kJ/mol (30%) off, and orders only 16 of 21 clear pairs rightly, so it doesn't predict selectivities. Its 22 activation energies are 30 kJ/mol (51%) too low on average. No molecule tested an oxidation, fluoride's attack on Si, or any bond of Si or Ge but Si–O, and nothing tested HfO₂, ZrO₂, a low-k film or any III–V compound but AlN. H₃O⁺ has to stay beside the bond, and one of its own few waters attacks, so its barrier is probably higher than in a bath. Water's own path also runs in such a bath, so a barrier above water's doesn't mean that this etchant slows the step. In our own tests, three new searches in place of the one, with an earlier and less thorough way of following them up, moved 102 barriers by 4 kJ/mol (6%) on average, 13 of them by over 10, and by at most 26. Converging and vibrating the structures again in a triple-zeta basis on every atom moved 21 smaller cases' barriers by 1.2 kJ/mol (1.4%) on average, and by at most 4. The forces leave out the grid's response. Adding it, on a finer grid, moved 34 structures' free energies by 0.3 kJ/mol on average (0.4% of a typical barrier), and by at most 3.", "separate_reactants": {"about": "The zero of every level is the cluster alone at 1 mol/L, and the etchant together with its waters at 1 mol/L, each in the continuum.", "cluster": {"centre": "Si2", "centre's_charge": 1.86, "centre's_neighbours": [{"atoms": "Si2–C5", "group": "CH₂(C), which leaves", "length_ang": 1.851, "bond_order": 0.76, "charge": -0.75}, {"atoms": "Si2–O1", "group": "OH", "length_ang": 1.649, "bond_order": 0.75, "charge": -0.91, "hydrogen_bonds_accepted": 0, "angle_from_the_leaving_atom": 113}, {"atoms": "Si2–O3", "group": "OH", "length_ang": 1.65, "bond_order": 0.74, "charge": -0.92, "hydrogen_bonds_accepted": 0, "angle_from_the_leaving_atom": 114}, {"atoms": "Si2–O4", "group": "OH", "length_ang": 1.65, "bond_order": 0.75, "charge": -0.92, "hydrogen_bonds_accepted": 0, "angle_from_the_leaving_atom": 106}], "highest_filled_eV": -9.964, "lowest_empty_eV": 0.711}, "etchant_with_its_waters": {"molecules": "H₃O⁺ + 3 H₂O", "highest_filled_eV": -12.24, "imaginary_modes_counted_as_real_per_cm": ["30i"]}}, "mechanism": "dissociative: the bond breaks before the new group binds", "lowest_path_found": [{"point": "the reactants' complex", "molecules": "Si₂C₂H₁₀O₃ + H₃O⁺ + 3 H₂O", "free_energy_at_25_C_kJ_per_mol": {"ωB97M-V": 27.0, "PBE0-D3(BJ)": 19.2, "r²SCAN-D4": 19.8, "LC-ωPBE-D3(BJ)": 27.8, "ωB97M-V in C-PCM": 23.6}, "energy_without_thermal_terms_by_ωB97M-V_kJ_per_mol": -40.9, "centre": "Si2", "centre's_charge": 1.85, "centre's_neighbours": [{"atoms": "Si2–C5", "group": "CH₂(C), which leaves", "length_ang": 1.849, "bond_order": 0.78, "charge": -0.74}, {"atoms": "Si2–O1", "group": "OH", "length_ang": 1.629, "bond_order": 0.8, "charge": -0.92, "hydrogen_bonds_accepted": 0, "angle_from_the_leaving_atom": 110}, {"atoms": "Si2–O3", "group": "OH", "length_ang": 1.663, "bond_order": 0.71, "charge": -0.88, "hydrogen_bonds_accepted": 1, "angle_from_the_leaving_atom": 112}, {"atoms": "Si2–O4", "group": "OH", "length_ang": 1.659, "bond_order": 0.71, "charge": -0.88, "hydrogen_bonds_accepted": 1, "angle_from_the_leaving_atom": 112}]}, {"point": "saddle 1", "what": "Between the two ends of its descents, Si2–C5 breaks, H23 moves from O8 to C5 and H24 moves from O9 to O8.", "unstable_mode_per_cm": "748i", "that_mode_mostly_changes": ["O8–H23", "C5–H23"], "free_energy_at_25_C_kJ_per_mol": {"ωB97M-V": 188.9, "PBE0-D3(BJ)": 181.5, "r²SCAN-D4": 174.5, "LC-ωPBE-D3(BJ)": 186.2, "ωB97M-V in C-PCM": 191.9}, "energy_without_thermal_terms_by_ωB97M-V_kJ_per_mol": 140.9, "centre": "Si2", "centre's_charge": 1.92, "centre's_neighbours": [{"atoms": "Si2–C5", "group": "CH₃(C), which leaves", "length_ang": 2.008, "bond_order": 0.44, "charge": -0.72}, {"atoms": "Si2–O1", "group": "OH", "length_ang": 1.624, "bond_order": 0.78, "charge": -0.9, "hydrogen_bonds_accepted": 0, "angle_from_the_leaving_atom": 108}, {"atoms": "Si2–O3", "group": "OH", "length_ang": 1.617, "bond_order": 0.8, "charge": -0.89, "hydrogen_bonds_accepted": 0, "angle_from_the_leaving_atom": 109}, {"atoms": "Si2–O4", "group": "OH", "length_ang": 1.6, "bond_order": 0.85, "charge": -0.92, "hydrogen_bonds_accepted": 0, "angle_from_the_leaving_atom": 104}], "other_changing_bonds": [{"atoms": "C5–H23", "length_ang": 1.272, "bond_order": 0.52}, {"atoms": "O8–H23", "length_ang": 1.444, "bond_order": 0.23}]}, {"point": "intermediate 1", "what": "an intermediate with the bond broken and nothing in its place", "molecules": "SiH₃O₃⁺ + SiC₂H₈ + 4 H₂O", "free_energy_at_25_C_kJ_per_mol": {"ωB97M-V": 107.4, "PBE0-D3(BJ)": 98.7, "r²SCAN-D4": 90.0, "LC-ωPBE-D3(BJ)": 113.7, "ωB97M-V in C-PCM": 103.3}, "energy_without_thermal_terms_by_ωB97M-V_kJ_per_mol": 43.6, "centre": "Si2", "centre's_charge": 1.92, "centre's_neighbours": [{"atoms": "Si2–C5", "group": "CH₃(C), which leaves", "length_ang": 4.252, "bond_order": 0, "charge": -0.47}, {"atoms": "Si2–O1", "group": "OH", "length_ang": 1.587, "bond_order": 0.89, "charge": -0.91, "hydrogen_bonds_accepted": 0, "angle_from_the_leaving_atom": 99}, {"atoms": "Si2–O3", "group": "OH", "length_ang": 1.583, "bond_order": 0.91, "charge": -0.91, "hydrogen_bonds_accepted": 0, "angle_from_the_leaving_atom": 137}, {"atoms": "Si2–O4", "group": "OH", "length_ang": 1.6, "bond_order": 0.83, "charge": -0.89, "hydrogen_bonds_accepted": 1, "angle_from_the_leaving_atom": 61}]}, {"point": "held point 1", "what": "No lower saddle was found for this part, in which Si2–O8 forms and H22 moves from O8 to O10. In its place this is the structure relaxed with Si2–O8 held apart, from which DFT falls to the bonded side when it's let go.", "force_left_on_that_bond_eV_per_ang": 0.06, "free_energy_at_25_C_kJ_per_mol": {"ωB97M-V": 118.6, "PBE0-D3(BJ)": 114.5, "r²SCAN-D4": 104.8, "LC-ωPBE-D3(BJ)": 125.7, "ωB97M-V in C-PCM": 113.2}, "energy_without_thermal_terms_by_ωB97M-V_kJ_per_mol": 58.4, "centre": "Si2", "centre's_charge": 1.91, "centre's_neighbours": [{"atoms": "Si2–C5", "group": "CH₃(C), which leaves", "length_ang": 4.253, "bond_order": 0, "charge": -0.47}, {"atoms": "Si2–O1", "group": "OH", "length_ang": 1.603, "bond_order": 0.84, "charge": -0.88, "hydrogen_bonds_accepted": 0, "angle_from_the_leaving_atom": 139}, {"atoms": "Si2–O3", "group": "OH", "length_ang": 1.576, "bond_order": 0.9, "charge": -0.92, "hydrogen_bonds_accepted": 0, "angle_from_the_leaving_atom": 96}, {"atoms": "Si2–O4", "group": "OH", "length_ang": 1.585, "bond_order": 0.88, "charge": -0.9, "hydrogen_bonds_accepted": 0, "angle_from_the_leaving_atom": 63}, {"atoms": "Si2–O8", "group": "OH₂", "length_ang": 3.368, "bond_order": 0.03, "charge": -0.83, "hydrogen_bonds_accepted": 0, "angle_from_the_leaving_atom": 126}], "other_imaginary_modes_counted_as_real_per_cm": ["14i"]}, {"point": "the products' complex", "molecules": "SiH₄O₄ + SiC₂H₈ + H₃O⁺ + 2 H₂O", "free_energy_at_25_C_kJ_per_mol": {"ωB97M-V": -58.1, "PBE0-D3(BJ)": -55.8, "r²SCAN-D4": -62.8, "LC-ωPBE-D3(BJ)": -54.1, "ωB97M-V in C-PCM": -46.5}, "energy_without_thermal_terms_by_ωB97M-V_kJ_per_mol": -122.9, "centre": "Si2", "centre's_charge": 1.96, "centre's_neighbours": [{"atoms": "Si2–C5", "group": "CH₃(C), which leaves", "length_ang": 4.265, "bond_order": 0, "charge": -0.47}, {"atoms": "Si2–O1", "group": "OH", "length_ang": 1.657, "bond_order": 0.68, "charge": -0.87, "hydrogen_bonds_accepted": 1}, {"atoms": "Si2–O3", "group": "OH", "length_ang": 1.631, "bond_order": 0.76, "charge": -0.91, "hydrogen_bonds_accepted": 0}, {"atoms": "Si2–O4", "group": "OH", "length_ang": 1.632, "bond_order": 0.76, "charge": -0.91, "hydrogen_bonds_accepted": 0}, {"atoms": "Si2–O9", "group": "OH", "length_ang": 1.617, "bond_order": 0.79, "charge": -0.93, "hydrogen_bonds_accepted": 0}]}], "barrier": {"at_25_C_kJ_per_mol": {"ωB97M-V": 188.9, "PBE0-D3(BJ)": 181.5, "r²SCAN-D4": 174.5, "LC-ωPBE-D3(BJ)": 186.2, "ωB97M-V in C-PCM": 191.9}, "range_over_the_methods_kJ_per_mol": 17.4, "that_range_as_percent_of_ωB97M-V's_barrier": 9, "by_ωB97M-V_it_runs": "from the separate reactants to saddle 1", "its_parts_by_ωB97M-V_kJ_per_mol": {"energy_in_a_vacuum": 116.4, "the_continuum": 24.5, "zero_point_energy": -5.0, "thermal_enthalpy": 0.1, "minus_T_times_entropy": 52.9}, "the_same_rise_by_the_structures'_B3LYP-D4_kJ_per_mol": 192.9}, "rates": [{"celsius": 25, "barrier_by_ωB97M-V_kJ_per_mol": 188.9, "log10_of_the_rate_per_second_with_1_mol_per_L_of_etchant": {"ωB97M-V": -20.3, "PBE0-D3(BJ)": -19.0, "r²SCAN-D4": -17.8, "LC-ωPBE-D3(BJ)": -19.8, "ωB97M-V in C-PCM": -20.8}, "log10_of_the_dilute_rate_constant_from_the_separate_reactants_by_ωB97M-V_L_per_mol_s": -20.3}, {"celsius": 80, "barrier_by_ωB97M-V_kJ_per_mol": 198.7, "log10_of_the_rate_per_second_with_1_mol_per_L_of_etchant": {"ωB97M-V": -16.5, "PBE0-D3(BJ)": -15.4, "r²SCAN-D4": -14.4, "LC-ωPBE-D3(BJ)": -16.1, "ωB97M-V in C-PCM": -17.0}}, {"celsius": 160, "barrier_by_ωB97M-V_kJ_per_mol": 212.8, "log10_of_the_rate_per_second_with_1_mol_per_L_of_etchant": {"ωB97M-V": -12.7, "PBE0-D3(BJ)": -11.8, "r²SCAN-D4": -11.0, "LC-ωPBE-D3(BJ)": -12.4, "ωB97M-V in C-PCM": -13.1}}], "another_path": {"mechanism": "direct: no adduct of the new group was found to lie on the path", "points": ["the reactants' complex", {"point": "saddle 2", "what": "Between the two ends of its descents, Si2–O11 forms, Si2–C5 breaks, H26 moves from O9 to C5 and H29 moves from O11 to O10.", "unstable_mode_per_cm": "1310i", "that_mode_mostly_changes": ["O9–H26", "C5–H26"], "free_energy_at_25_C_kJ_per_mol": {"ωB97M-V": 210.9, "PBE0-D3(BJ)": 207.1, "r²SCAN-D4": 195.2, "LC-ωPBE-D3(BJ)": 211.4, "ωB97M-V in C-PCM": 220.6}, "energy_without_thermal_terms_by_ωB97M-V_kJ_per_mol": 141.7, "centre": "Si2", "centre's_charge": 1.83, "centre's_neighbours": [{"atoms": "Si2–C5", "group": "CH₂(C), which leaves", "length_ang": 2.073, "bond_order": 0.45, "charge": -0.7}, {"atoms": "Si2–O1", "group": "OH", "length_ang": 1.661, "bond_order": 0.73, "charge": -0.91, "hydrogen_bonds_accepted": 0, "angle_from_the_leaving_atom": 112}, {"atoms": "Si2–O3", "group": "OH", "length_ang": 1.697, "bond_order": 0.65, "charge": -0.94, "hydrogen_bonds_accepted": 0, "angle_from_the_leaving_atom": 90}, {"atoms": "Si2–O4", "group": "OH", "length_ang": 1.661, "bond_order": 0.73, "charge": -0.91, "hydrogen_bonds_accepted": 0, "angle_from_the_leaving_atom": 125}, {"atoms": "Si2–O11", "group": "OH₂", "length_ang": 1.9, "bond_order": 0.4, "charge": -0.7, "hydrogen_bonds_accepted": 0, "angle_from_the_leaving_atom": 87}], "other_changing_bonds": [{"atoms": "C5–H26", "length_ang": 1.384, "bond_order": 0.4}, {"atoms": "O9–H26", "length_ang": 1.269, "bond_order": 0.38}]}, "the products' complex"], "barrier_at_25_C_kJ_per_mol": {"ωB97M-V": 210.9, "PBE0-D3(BJ)": 207.1, "r²SCAN-D4": 195.2, "LC-ωPBE-D3(BJ)": 211.4, "ωB97M-V in C-PCM": 220.6}}, "net_reaction": {"about": "That bond's reaction with the neutral reagent, between separate molecules in the continuum with no explicit water, each at 1 mol/L but for water, which is pure. Against eight measured equilibria, ωB97M-V's net reactions are 28 kJ/mol (109%) too favourable for the four in which HF replaces a borate's OH, and 6 (47%) off on average for the rest.", "smiles": "O + O[Si](O)(O)CC[SiH3] >> CC[SiH3] + O[Si](O)(O)O", "free_energy_at_25_C_kJ_per_mol": {"ωB97M-V": -108.4, "PBE0-D3(BJ)": -102.7, "r²SCAN-D4": -112.9, "LC-ωPBE-D3(BJ)": -102.7, "CCSD(T)": -109.0, "ωB97M-V in C-PCM": -114.7}, "energy_without_thermal_terms_by_ωB97M-V_kJ_per_mol": -95.1}, "other_saddles_or_held_points": {"about": "These are the structures' own B3LYP-D4 energies, with no thermal terms, above the reactants' complex. None is on the paths above.", "list": [{"between": ["the reactants' complex", "an adduct"], "is_a_saddle": true, "energy_kJ_per_mol": 66.4, "changing_bonds_ang": ["Si–O 2.38"]}, {"between": ["an adduct", "a side reaction's product"], "is_a_saddle": true, "energy_kJ_per_mol": 87.5, "changing_bonds_ang": ["Si–O 2.64", "O–H 1.09", "O–H 1.37"]}, {"between": ["the reactants' complex", "an intermediate with the bond broken and nothing in its place"], "is_a_saddle": true, "energy_kJ_per_mol": 186.2, "changing_bonds_ang": ["Si–C 2.05", "C–H 1.24", "O–H 1.50"]}]}, "starts_in_the_search": 8288, "series": ["Si(OH)₃ bound to a bridging C, in which what changes is the group that leaves", "Si(OH)₃–CH₂CH₂SiH₃ with each etchant"], "structures_ang": {"the separate cluster": ["O -1.854 1.642 1.897", "Si -0.856 1.400 0.607", "O 0.334 2.491 0.941", "O -1.606 1.749 -0.821", "C -0.248 -0.343 0.462", "C 0.759 -0.572 -0.691", "Si 1.381 -2.340 -0.791", "H -2.669 1.120 1.948", "H 1.064 2.581 0.310", "H -1.974 2.636 -0.953", "H -1.127 -1.002 0.342", "H 0.203 -0.617 1.432", "H 1.636 0.091 -0.582", "H 0.302 -0.316 -1.662", "H 0.245 -3.281 -0.992", "H 2.072 -2.723 0.470", "H 2.336 -2.516 -1.918"], "the reactants' complex": ["O 0.739 -0.388 1.601", "Si 0.262 0.414 0.265", "O -1.388 0.352 0.064", "O 0.853 -0.419 -1.041", "C 0.882 2.155 0.327", "C 0.626 2.957 -0.971", "Si 1.275 4.717 -0.905", "O -0.522 -2.661 2.503", "O -2.593 -1.894 -0.927", "O -1.028 -3.614 0.105", "O 1.124 -3.128 -1.159", "H 0.279 -1.204 1.909", "H -1.951 0.873 0.658", "H 0.711 -0.054 -1.929", "H 1.962 2.119 0.557", "H 0.409 2.653 1.192", "H -0.454 3.001 -1.195", "H 1.096 2.457 -1.837", "H 1.002 5.440 -2.177", "H 2.744 4.725 -0.670", "H 0.631 5.470 0.206", "H -1.305 -2.481 3.050", "H -2.243 -1.036 -0.579", "H 0.050 -3.225 3.049", "H -3.510 -1.952 -0.616", "H -1.705 -2.948 -0.310", "H -0.133 -3.473 -0.400", "H -0.867 -3.306 1.052", "H 1.925 -3.411 -0.690", "H 1.130 -2.139 -1.131"], "saddle 1": ["O -0.349 0.630 -1.795", "Si 0.770 -0.518 -1.537", "O 2.058 -0.330 -2.498", "O 0.247 -2.023 -1.685", "C 1.364 -0.383 0.376", "C 0.128 -0.478 1.291", "Si -0.548 1.133 1.999", "O 2.089 1.999 -0.699", "O 0.284 3.950 -0.841", "O -2.135 -2.794 -1.020", "O -2.337 -3.026 1.699", "H -1.272 0.501 -1.525", "H 2.538 0.514 -2.465", "H -0.689 -2.306 -1.420", "H 1.840 -1.365 0.180", "H 2.224 0.041 0.940", "H 0.381 -1.120 2.151", "H -0.707 -0.990 0.786", "H 0.529 1.894 2.683", "H -1.612 0.803 2.980", "H -1.130 1.992 0.938", "H 2.800 2.322 -0.121", "H 1.647 0.725 -0.183", "H 1.399 2.725 -0.739", "H -0.582 3.640 -0.530", "H 0.132 4.224 -1.760", "H -2.815 -2.156 -1.289", "H -2.225 -2.875 -0.037", "H -1.491 -2.807 2.119", "H -2.539 -3.925 2.005"], "intermediate 1": ["O -2.508 0.426 -0.134", "Si -1.432 -0.245 0.820", "O -2.020 -1.247 1.894", "O -0.137 0.592 1.248", "C 1.916 -0.089 -1.798", "C 0.512 -0.273 -2.394", "Si -0.430 -1.716 -1.716", "O 0.570 2.689 -0.145", "O -1.890 2.541 -1.453", "O 1.521 -0.502 3.283", "O -0.513 -2.265 3.689", "H -2.295 1.261 -0.689", "H -1.432 -1.689 2.615", "H 0.723 3.489 0.384", "H 2.407 0.795 -2.233", "H 2.557 -0.962 -1.997", "H 0.565 -0.436 -3.486", "H -0.106 0.630 -2.255", "H -0.691 -1.400 -0.196", "H 0.329 -2.973 -1.545", "H -1.793 -1.925 -2.240", "H -0.246 -3.172 3.469", "H 1.876 0.055 -0.707", "H 1.383 2.562 -0.663", "H -0.979 2.724 -1.129", "H -1.795 2.364 -2.402", "H 0.180 1.399 0.728", "H 2.335 -0.873 2.907", "H 0.312 -1.717 3.609", "H 1.082 -0.044 2.537"], "held point 1": ["O 1.212 2.183 2.331", "Si 0.719 1.149 1.210", "O 1.573 1.253 -0.110", "O -0.816 0.756 1.266", "C -0.234 -2.979 0.834", "C 1.061 -2.405 0.239", "Si 2.154 -1.556 1.472", "O -0.809 3.704 -0.364", "O 0.861 0.719 -2.474", "O -1.623 1.734 -2.193", "O -2.224 -0.423 -0.585", "H 0.761 2.255 3.189", "H -0.044 1.123 -2.534", "H -1.333 0.262 0.554", "H -0.021 -3.746 1.595", "H -0.847 -3.447 0.047", "H 1.676 -3.206 -0.211", "H 0.850 -1.696 -0.581", "H 3.434 -1.020 0.975", "H 2.272 -2.217 2.789", "H 1.385 -0.261 1.933", "H -1.148 3.038 -1.002", "H -2.006 0.971 -1.703", "H -3.119 -0.644 -0.281", "H 1.407 1.196 -3.119", "H 1.285 1.022 -1.079", "H -2.236 1.926 -2.919", "H -1.500 3.765 0.312", "H -1.844 -1.259 -0.901", "H -0.844 -2.196 1.309"], "the products' complex": ["O -1.715 0.252 -1.083", "Si -2.599 -0.571 0.051", "O -2.418 -2.185 -0.102", "O -4.206 -0.403 -0.179", "C 1.236 -1.638 1.584", "C 1.570 -0.794 0.346", "Si 1.655 -1.756 -1.260", "O -0.099 1.786 1.957", "O -2.139 0.005 1.490", "O 2.022 2.197 -1.745", "O -0.243 2.346 -0.576", "H -1.813 0.026 -2.021", "H -0.811 1.557 -0.854", "H -4.603 0.474 -0.072", "H 2.002 -2.408 1.771", "H 0.269 -2.156 1.471", "H 2.533 -0.271 0.480", "H 0.815 -0.005 0.206", "H 2.744 -2.770 -1.236", "H 0.375 -2.470 -1.518", "H 1.909 -0.839 -2.408", "H 2.136 2.888 -2.418", "H 1.168 -1.010 2.488", "H 0.722 1.360 2.255", "H -1.384 0.623 1.633", "H -1.536 -2.573 -0.008", "H -0.292 2.481 2.607", "H -0.096 2.220 0.419", "H 0.667 2.278 -1.057", "H 2.131 1.357 -2.223"], "saddle 2": ["O 2.109 -1.358 1.450", "Si 0.950 -0.177 1.597", "O 0.266 -0.787 3.026", "O 1.288 1.317 2.238", "C -0.784 -0.647 0.562", "C -1.218 -0.380 -0.896", "Si -1.828 -1.914 -1.792", "O 0.287 2.890 -0.545", "O -1.381 1.807 1.255", "O 2.115 -0.996 -2.032", "O 1.590 0.586 -0.022", "H 2.749 -1.295 0.727", "H 0.095 -1.738 3.060", "H 1.005 1.411 3.159", "H -0.171 -1.574 0.561", "H -1.634 -0.957 1.192", "H -2.024 0.372 -0.915", "H -0.395 0.044 -1.490", "H -2.242 -1.582 -3.181", "H -0.745 -2.932 -1.850", "H -2.989 -2.517 -1.085", "H 0.765 3.709 -0.334", "H -0.891 2.377 0.599", "H -0.055 3.012 -1.446", "H -2.317 1.819 0.989", "H -0.927 0.640 1.052", "H 1.721 -0.708 -2.871", "H 1.732 -1.874 -1.870", "H 1.750 0.004 -0.832", "H 1.181 1.448 -0.306"]}, "run_times": ["search by a learned potential (OrbMol-v2) plus a model of solvation (30 atoms): 916 s on 32 vCPUs (AMD EPYC).", "convergence of saddles, with the descents to their ends, by B3LYP-D4 in C-PCM water, in PySCF, 10 runs (30 atoms): 64 to 1,041 s each on 8 vCPUs (AMD EPYC, Intel Xeon).", "relaxation of the lowest candidates by B3LYP-D4 in C-PCM water, in PySCF, 3 runs (30 atoms): 508 to 990 s each on 8 vCPUs (AMD EPYC, Intel Xeon).", "vibrations by B3LYP-D4 in C-PCM water, in PySCF, 7 runs (17 to 30 atoms): 148 to 1,327 s each on 16 vCPUs (AMD EPYC).", "search by a learned potential (OrbMol-v2) plus a model of solvation, 3 runs (11 to 17 atoms): 21 to 310 s each on 16 vCPUs (AMD EPYC).", "relaxation of the lowest candidates by B3LYP-D4 in C-PCM water, in PySCF, 5 runs (3 to 17 atoms): 15 to 257 s each on 4 vCPUs (AMD EPYC).", "vibrations by B3LYP-D4 in C-PCM water, in PySCF, 4 runs (3 to 13 atoms): 7 to 149 s each on 4 vCPUs (AMD EPYC, Intel Xeon).", "search by a learned potential (OrbMol-v2) plus a model of solvation, 2 runs (3 to 9 atoms): 10 to 208 s each on 4 vCPUs (AMD EPYC).", "def2-TZVPD single points in PySCF, in four functionals in SMD water, and in ωB97M-V also in C-PCM and a vacuum, 11 runs (3 to 30 atoms): 18 to 1,289 s each on 4 vCPUs (AMD EPYC, Intel Xeon)."]}